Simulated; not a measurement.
{"fragment": "Ni(CH2CHCH2)Cp", "formula": "NiC8H10", "covered_by": "Ni(Cp)*, 1 in the cell, or 0.6 a nm²", "abbreviations": {"Cp": "cyclopentadienyl, C5H5"}, "face": "NiAl(110)", "about": "Part of a network of reactions for the thermal atomic layer deposition of NiAl on itself. The slab was cut from the crystal at rev-vdW-DF2's lattice (a = 2.881 Å), and is 6.2 Å thick, with its lowest 50% of atoms held and Al and Ni outermost. In rev-vdW-DF2 it had the lowest surface energy of 8 endings of 5 low-index faces that aren't polar, each in its smallest cell, at chemical potentials midway between those of the film's equilibria with its two neighbouring solids. In rev-vdW-DF2's tests of this slab with Cl, CO and an adatom, a finer k-mesh than the energies' moved an energy of adsorption by up to 0.02 eV (1.2%), a wider cell (where the site was the same) by 0.01 eV (1.1%), and more held layers by 0.04 eV (2.9%), where the percentages are of those energies' mean size.", "method": "Plane-wave PAW DFT in our DFT code. rev-vdW-DF2 made the structures and vibrations, from starts that learned potentials proposed, and r²SCAN+rVV10, optB88-vdW and RPBE are single points on those structures. optB88-vdW is close kin to rev-vdW-DF2, so their agreement shows little. RPBE has no dispersion, so it binds large fragments too weakly, to the slab and to each other. A star marks what is adsorbed. Energies are electronic, with no zero-point energy unless they say so. PET-MAD ran with D3 dispersion. The slab is Al56Ni56, with its lowest 56 atoms held, in a cell of 1.64 nm² by 25 Å, with a dipole correction. Its k-mesh is 2×2 shifted for structures and 3×3 for energies, which are extrapolated from a Gaussian smearing of 0.2 eV. Each energy had a search for lower electronic states. rev-vdW-DF2's also tested for a magnet, and the other methods have spin only where it found one. In a bond or a structure the slab's atoms are marked (s) and the layer's (l), and z is from the slab's highest atom under the layer alone. Atoms count as bonded within 1.22 times the sum of their covalent radii plus 0.1 Å, and hollows of different stacking aren't told apart. Wavenumbers are with the slab held still, so by the reduced mass the stretch of a bond to one of its atoms is too low, by up to about half where that atom is much the lighter. The layer is held still too, so the stretch of a heavy atom's bond to one of its light atoms can be several times too low. The layer's copies are spectators, and whatever the equation names is added to them. Every structure has that same count, which stay whole on the slab but are arranged anew, and its energy is taken against the layer alone, as its own search arranged it, which needn't be the lowest way. What is added can squeeze the spectators into the rest of a small cell, which can cost more than on a wide face at this coverage. Only a metal atom that is added, bare or in a complex, may bond to spectators, and not if one of its ligands is their like. Any other bond to one counts as another species, and so as another step. Whether such a layer would form, or last at a process's temperature, isn't tested here.", "the_layer_alone_in_rev-vdW-DF2": {"copies_by_their_bonds": {"Ni to 2 Al and 2 Ni": 1}}, "known_errors": ["Against 9 binding energies of H, O and small molecules on Ru, Rh and Ir, derived from measurements, the mean absolute error was 0.33 eV (29% of the mean size) in rev-vdW-DF2, 0.49 (43%) in r²SCAN+rVV10, 0.33 (29%) in optB88-vdW and 0.29 (25%) in RPBE. In rev-vdW-DF2, all of them were too strong. RPBE's error is mostly that of NH₃ and two alkanes, which it binds too weakly or not at all. In rev-vdW-DF2, 7 differences between them of over 0.2 eV (0.61 on average) were 25% off, and 100% had the right sign. So rev-vdW-DF2 missed our pass mark (0.2 eV and 25%, with differences under 50% off and 85% right in sign). Trends between faces are barely tested. No measured case had a halogen, a precursor or a large ligand, or was on Mo or a compound.", "In all 26 whole reactions that were checked against tabulated enthalpies (of metal halides, carbonyls and RuO₄), all four methods put the way from the gaseous precursor to the film too far uphill, by a mean 1.6 to 1.9 eV a molecule (47% to 57% of the mean size). Their spread doesn't show this error, and how it's shared among the steps is unknown.", "That check is of clean faces. Among spectators only two values were checked, water's binding among O on Ru and CO's barrier to burning among O on Rh (with 0.44 of a layer, against the measured 0.5), and the mean absolute error was 0.18 eV (20% of the mean size) in rev-vdW-DF2, 0.33 (37%) in r²SCAN+rVV10, 0.18 (21%) in optB88-vdW and 0.27 (30%) in RPBE. These are too few for a pass.", "A lower arrangement may exist. A fragment that is no step's reactant has seldom had such a start.", "Of 161 random states and tops on covered faces, a search twice as long from another seed found one lower by over 0.1 eV for 29 (18%), by 1.12 eV at most, and only a higher one for 25. It found one for 1 of the 2 that had none.", "In 14 random cases with no spin in the narrower cells, VASP's r²SCAN+rVV10 gave the saddles' heights over their two ends within 0.008 eV of this program's on average (1.0% of their mean size), and 0.04 eV at worst."], "search": "The learned potential PET-MAD relaxed 56 starts, and then 32 changes to the lowest. The starts brought the free molecule down onto the layer or into a hole in it, or took its poses from the clean face, so a lower form may lie behind a barrier. Another learned potential relaxed the lowest again. DFT relaxed 5 of the proposed structures.", "reaction": "Ni(CH2CHCH2)Cp(g) → Ni(CH2CHCH2)(Cp)*", "its_energy_eV": {"covered": {"rev-vdW-DF2": -0.72, "r²SCAN+rVV10": -0.77, "optB88-vdW": -0.87, "RPBE": 0.3, "range": "1.17 eV, 176% of their mean size (0.15 eV without RPBE)", "signs": "differ, but only by RPBE's"}, "clean": {"rev-vdW-DF2": -0.6, "r²SCAN+rVV10": -0.67, "optB88-vdW": -0.69, "RPBE": 0.18}}, "rise_from_the_clean_face_eV": {"rev-vdW-DF2": -0.11, "r²SCAN+rVV10": -0.11, "optB88-vdW": -0.18, "RPBE": 0.12, "range": "0.30 eV, 231% of their mean size (0.07 eV without RPBE)", "signs": "differ, but only by RPBE's"}, "in_rev-vdW-DF2": {"bonded": "it lies clear of the slab", "bonded_on_the_clean_face": "no bond to the slab", "bonds_to_the_slab_Å": "none, and the nearest contact is 2.67 Å", "own_bonds_Å": {"Ni1–C2": 2.0, "Ni1–C5": 1.93, "C2–C5": 1.42, "Ni1–C7": 2.0, "C5–C7": 1.42, "Ni1–C10": 2.11, "Ni1–C12": 2.19, "C10–C12": 1.42, "Ni1–C14": 2.1, "C12–C14": 1.42, "Ni1–C16": 2.07, "C14–C16": 1.44, "Ni1–C18": 2.07, "C10–C18": 1.44, "C16–C18": 1.42}, "bader_charge_e": -0.0, "bader_charges_e": {"Ni1": 0.55, "C2": -0.14, "C5": -0.08, "C7": -0.15, "C10": -0.11, "C12": -0.08, "C14": -0.12, "C16": -0.13, "C18": -0.13}, "work_function_eV": {"the_layer_alone": 4.55, "with_it": 4.2}, "wavenumbers_cm-1": "30 38 39 48 64 74 81 141 148 260 311 333 371 411 458 564 577 581 722 751 758 784 816 821 823 874 877 894 900 906 926 979 1001 1002 1036 1038 1107 1169 1204 1239 1326 1334 1365 1393 1420 1443 1458 2960 2966 3043 3081 3084 3088 3104 3128 3134 3152", "to_the_nearest_spectators_Å": ["C7–H(l) 2.75"], "structure_Å": "Ni1 0.00 0.00 3.87; C2 0.04 1.98 3.59; H3 0.03 2.14 2.50; H4 0.78 2.57 4.14; C5 -1.12 1.52 4.26; H6 -1.30 1.72 5.31; C7 -1.89 0.55 3.54; H8 -2.00 0.64 2.45; H9 -2.69 0.01 4.05; C10 1.83 -0.62 4.72; H11 2.60 0.05 5.09; C12 0.80 -1.23 5.49; H13 0.63 -1.10 6.55; C14 -0.01 -1.97 4.59; H15 -0.91 -2.53 4.85; C16 0.57 -1.90 3.27; H17 0.19 -2.39 2.37; C18 1.71 -1.06 3.35; H19 2.36 -0.79 2.53; H(l) -3.38 2.85 3.28"}, "notes": ["Some of the clean face's values are from a cell of another width."], "run_times": ["a search for a fragment's layers with the learned potential PET-MAD (200 atoms): 2,827 s on 16 vCPUs (AMD EPYC).", "anneals by molecular dynamics, and relaxations with a learned potential, and not DFT (123 atoms): 146 s on one shared H100.", "relaxations with a learned potential, and not DFT, 2 runs (123 to 142 atoms): 1 to 3 s each on one shared H100.", "rev-vdW-DF2 relaxation of a slab in our DFT code, 9 runs (123 to 142 atoms): 349 to 688 s each on 16 vCPUs (AMD EPYC).", "rev-vdW-DF2 single point on a slab in our DFT code, with a search for lower electronic states, 3 runs (123 to 142 atoms): 55 to 1,200 s each on 16 vCPUs (AMD EPYC, Intel Xeon).", "a search for a fragment's poses with the learned potential PET-MAD (131 atoms): 911 s on 16 vCPUs (Intel Xeon).", "a search for a fragment's poses among spectators with the learned potential PET-MAD (142 atoms): 584 s on 16 vCPUs (AMD EPYC).", "r²SCAN+rVV10 single point on a slab in our DFT code, with a search for lower electronic states, 2 runs (123 to 142 atoms): 213 to 294 s each on 16 vCPUs (AMD EPYC).", "optB88-vdW single point on a slab in our DFT code, with a search for lower electronic states, 2 runs (123 to 142 atoms): 95 s each on 16 vCPUs (AMD EPYC).", "RPBE single point on a slab in our DFT code, with a search for lower electronic states, 2 runs (123 to 142 atoms): 48 to 221 s each on 16 vCPUs (AMD EPYC, Intel Xeon).", "rev-vdW-DF2 force constants of an adsorbate by finite differences in our DFT code, 4 runs (142 atoms): 822 to 2,087 s each on 16 vCPUs (AMD EPYC, Intel Xeon)."]}